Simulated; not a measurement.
{"formula": "KAgUTe3", "space_group": "Cmcm", "property": "electric field gradients and quadrupole couplings", "method": {"name": "r²SCAN+rVV10", "program": "dft", "known_error": "In our tests on 74 crystals, none a known magnet or with a U, 83 quadrupole couplings lay typically 10% from the measured ones, but small ones can be far off, and in four salts with nearly degenerate d orbitals Fe's Mössbauer splittings were mostly 1.6 to 3 times too large."}, "notes": ["The gradients are for atoms at rest. Vzz is the tensor's principal value of largest size. A coupling is the size of eQVzz/h, for the isotope's tabulated quadrupole moment Q (Stone, IAEA, INDC(NDS)-0833, 2021). A site's number counts its element's sites in the structure's order.", "Spin–orbit coupling is left out, which can move the gradients at and beside U and Te. In our tests it moved some heavy elements' by next to nothing, and Bi's in Bi₂Se₃ by over half.", "The gradients are those of the magnetic state, whose order, uneven filling of the orbitals or slight distortion can give a site a gradient or an asymmetry that the structure's symmetry forbids. Where it makes a site's atoms differ, the largest is given. An NQR line leaves out the hyperfine field of that order, which would split it.", "The remaining notes are on the crystal's structure and ground state.", "A partly filled 5f shell has several states in r²SCAN, and a calculation can end in one that is up to 0.1 eV per atom above the lowest, with another gap and another ranking of the magnetic orders.", "The ground state's moments on uranium are the spins alone, without the orbital moments that spin–orbit coupling brings. The real moments on uranium, and their order, may be quite different, or they may vanish.", "With moments on an open 5f shell, the gap in r²SCAN+rVV10 was typically one to two thirds of HSE06's in our tests, both without spin–orbit coupling, which may narrow them.", "With spin–orbit coupling a gap in r²SCAN+rVV10 is usually too narrow, so it needn't be nearer the real one than the gap without.", "r²SCAN+rVV10 can choose the wrong magnetic order, or give one to a crystal that really has none."], "caution": "Some of these results are doubtful; see the notes after them.", "structure": {"cell": {"a": 4.424, "b": 15.362, "c": 11.497}, "sites": [["K", "4c", 0, 0.2463, 0.25], ["Ag", "4c", 0, 0.537, 0.25], ["U", "4a", 0, 0, 0], ["Te", "4c", 0, 0.9257, 0.25], ["Te", "8f", 0, 0.364, 0.5499]], "relaxed_in": "r²SCAN+rVV10", "starting_structure": "a calculated one from the Open Quantum Materials Database"}, "values": {"sites": {"K": {"Vzz_1e21_V_per_m2": 0.091, "asymmetry": 0.96, "Vzz_axis": "along c", "isotope": "39K", "quadrupole_coupling_size_MHz": 0.133, "highest_NQR_line_MHz": 0.076}, "Ag": {"Vzz_1e21_V_per_m2": -1.68, "asymmetry": 0.2}, "U": {"Vzz_1e21_V_per_m2": null}, "Te1": {"Vzz_1e21_V_per_m2": -11.7, "asymmetry": 0.95}, "Te2": {"Vzz_1e21_V_per_m2": 16.8, "asymmetry": 0.34}}}, "ground_state": {"method": "r²SCAN+rVV10", "program": "dft", "energy_above_hull_meV_per_atom": 0, "magnetic_order": "antiferromagnetic"}, "notes_on_the_results": {"notes": ["In 10²¹ V/m², Vzz comes out as +17.0 (asymmetry 0.03) at U. That isn't given as a value, since the f shell may be partly filled, and this calculation can't be relied on for which of its orbitals are filled.", "Where the asymmetry is near 1, Vzz's sign and axis say little.", "The remaining notes are on the crystal's structure and ground state.", "The ground state's band edges weren't searched for again with spin–orbit coupling, so its gap with that may be too wide."]}, "run_times": {"this_property": ["r²SCAN+rVV10 single point with electric field gradients (24 atoms, 72 k-points, spin-polarised): 21 min on 32 vCPUs (Intel Xeon)."]}}